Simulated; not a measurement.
{"formula": "ZrTiS6", "space_group": "Pm", "property": "Raman spectrum", "method": {"name": "harmonic modes at Γ, from force constants by displacements in r²SCAN+rVV10, and Born charges and Raman tensors by perturbation theory in r²SCAN, with Placzek's formula for a powder's areas at 532 nm and 300 K, off resonance", "program": "The DFT code, with our own scripts for the modes, their symmetries and their areas", "known_error": "In our tests on 40 insulators, half of 110 measured Raman lines were met within 1.4%, and nine in ten within 7%; the line of largest area was the one that is measured strongest in 8 of 10 crystals (whose spectra we took from memory), and no efficiency was set against a measured one."}, "notes": ["Strongest means of largest area. Widths aren't calculated, and a narrow line may stand taller.", "Only a few kinds of bond are examined in naming a mode's motion, so it may also stretch others.", "Polar modes are given at their transverse frequencies, with only the Raman area that is scattered within about 15 cm⁻¹ of those. Their longitudinal and oblique waves scatter at other frequencies, and are left out of the lines, the total and the shares.", "Stability away from Γ wasn't calculated."], "caution": "Some of these results are doubtful; see the notes after them.", "structure": {"cell": {"a": 5.079, "b": 3.523, "c": 8.921, "beta": 97.37}, "sites": [["Zr", "1a", 0, 0, 0], ["Ti", "1b", 0.4313, 0.5, 0.6927], ["S", "1a", 0.1923, 0, 0.528], ["S", "1a", 0.476, 0, 0.8923], ["S", "1a", 0.5917, 0, 0.5251], ["S", "1b", 0.248, 0.5, 0.1791], ["S", "1b", 0.8409, 0.5, 0.1833], ["S", "1b", 0.9517, 0.5, 0.7878]], "relaxed_in": "r²SCAN+rVV10", "starting_structure": "a calculated one from the Materials Project"}, "values": {"lines_allowed_by_symmetry": 21, "strongest_line_cm-1": 66, "strongest_line_percent_of_area": 22, "strongest_line_efficiency_1e-9_per_cm_per_sr": 4400, "total_efficiency_1e-9_per_cm_per_sr": 20000, "lines": [{"frequency_cm-1": 66, "symmetry": "A″", "area_percent_of_strongest": 100, "kinetic_energy_and_motion": "S 100%; turns S₂ groups"}, {"frequency_cm-1": 83, "symmetry": "A′", "area_percent_of_strongest": 1, "kinetic_energy_and_motion": "S 88%; shifts S₂ groups"}, {"frequency_cm-1": 100, "symmetry": "A′", "area_percent_of_strongest": "<1", "kinetic_energy_and_motion": "S 77%, Zr 22%"}, {"frequency_cm-1": 107, "symmetry": "A″", "area_percent_of_strongest": "<1", "kinetic_energy_and_motion": "S 59%, Zr 23%, Ti 18%; shifts S₂ groups"}, {"frequency_cm-1": 124, "symmetry": "A′", "area_percent_of_strongest": 1, "kinetic_energy_and_motion": "S 69%, Ti 22%; turns S₂ groups"}, {"frequency_cm-1": 139, "symmetry": "A″", "area_percent_of_strongest": 5, "kinetic_energy_and_motion": "S 100%; turns S₂ groups"}, {"frequency_cm-1": 164, "symmetry": "A′", "area_percent_of_strongest": 47, "kinetic_energy_and_motion": "S 61%, Zr 22%, Ti 17%"}, {"frequency_cm-1": 209, "symmetry": "A″", "area_percent_of_strongest": "<1", "kinetic_energy_and_motion": "S 99%; stretches Ti–S"}, {"frequency_cm-1": 215, "symmetry": "A′", "area_percent_of_strongest": "<1", "kinetic_energy_and_motion": "S 97%; stretches Ti–S"}, {"frequency_cm-1": 230, "symmetry": "A″", "area_percent_of_strongest": 30, "kinetic_energy_and_motion": "S 94%; stretches Zr–S"}, {"frequency_cm-1": 247, "symmetry": "A″", "area_percent_of_strongest": 21, "kinetic_energy_and_motion": "S 52%, Zr 42%; stretches Zr–S"}, {"frequency_cm-1": 256, "symmetry": "A″", "area_percent_of_strongest": 4, "kinetic_energy_and_motion": "Ti 56%, S 38%; stretches Ti–S"}, {"frequency_cm-1": 283, "symmetry": "A′", "area_percent_of_strongest": 5, "kinetic_energy_and_motion": "S 77%, Zr 21%; stretches Zr–S"}, {"frequency_cm-1": 287, "symmetry": "A′", "area_percent_of_strongest": 4, "kinetic_energy_and_motion": "S 78%, Zr 17%; stretches Zr–S"}, {"frequency_cm-1": 292, "symmetry": "A′", "area_percent_of_strongest": 45, "kinetic_energy_and_motion": "S 78%, Ti 16%; stretches Ti–S"}, {"frequency_cm-1": 296, "symmetry": "A′", "area_percent_of_strongest": 18, "kinetic_energy_and_motion": "S 61%, Ti 38%; stretches Ti–S"}, {"frequency_cm-1": 330, "symmetry": "A′", "area_percent_of_strongest": 4, "kinetic_energy_and_motion": "S 77%, Zr 17%; stretches Zr–S"}, {"frequency_cm-1": 340, "symmetry": "A′", "area_percent_of_strongest": 42, "kinetic_energy_and_motion": "S 65%, Ti 21%; stretches Zr–S and Ti–S"}, {"frequency_cm-1": 375, "symmetry": "A′", "area_percent_of_strongest": 1, "kinetic_energy_and_motion": "S 58%, Ti 33%; stretches Ti–S and Zr–S"}, {"frequency_cm-1": 529, "symmetry": "A′", "area_percent_of_strongest": 54, "kinetic_energy_and_motion": "S 99%; stretches S–S"}, {"frequency_cm-1": 573, "symmetry": "A′", "area_percent_of_strongest": 61, "kinetic_energy_and_motion": "S 98%; stretches S–S"}], "optical_modes_by_where_symmetry_allows_them": {"Raman and infrared": "14A′ + 7A″"}, "mean_electronic_permittivity": 8.22}, "ground_state": {"method": "r²SCAN+rVV10", "program": "dft", "energy_above_hull_meV_per_atom": 17, "magnetic_order": "none"}, "notes_on_the_results": {"notes": ["In the vibration at 66 cm⁻¹, with the largest move of an atom taken as 0.1 Å, the first-order changes of length include −0.07 to +0.07 Å for Ti–S (2.49 to 2.68 Å long, and changing most at 2.51).", "For the three strongest lines, the sites with at least 15% of the kinetic energy are: S3 (53%) and S1 (47%) in the A″ line at 66 cm⁻¹; S1 (49%) and S3 (49%) in the A′ line at 573 cm⁻¹; S4 (49%) and S5 (49%) in the A′ line at 529 cm⁻¹. An element's sites are numbered in the structure's order.", "With a least direct gap of only 0.88 eV in r²SCAN+rVV10, the Raman strengths are rough, and in our test a gap of 1.2 eV gave ZnO the wrong strongest line. They grow fast as a gap narrows, so any error in the gap shows in them, and a laser of 2.33 eV that is near the real gap, or above it, gives other strengths, by resonance.", "The remaining notes are on the crystal's structure and ground state.", "At its size, the gap in r²SCAN+rVV10 is typically 20 to 40% too narrow, by our tests, and can be under half the real one."]}, "run_times": {"this_property": ["r²SCAN+rVV10 finite-difference Γ-point phonons with their ground state (8 atoms, 150 k-points): 59 s on 16 vCPUs (AMD EPYC).", "r²SCAN DFPT permittivity and Born charges with their ground state (8 atoms, 150 k-points, 702-point k-mesh for the density and further k-points of its own for the field's response): 2.5 min on 4 vCPUs (AMD EPYC 9R45).", "r²SCAN DFPT Raman tensors and χ⁽²⁾ with their ground state (8 atoms, 105 k-points, 480-point k-mesh for the density and further k-points of its own for the field's response): 5.0 min on 16 vCPUs (AMD EPYC).", "Together these used 1.8 vCPU-hours."]}}